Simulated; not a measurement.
{"formula": "Fe7Pt", "space_group": "Im-3m", "property": "surface energy and work function", "of": {"face": "(2 1 1)", "termination": "half a plane of Fe, with Fe3Pt at 1.19 Å beneath it as cut"}, "method": {"name": "r²SCAN on a slab", "program": "dft", "known_error": "In our r²SCAN tests on four faces of Fe and Ni, work functions were 0.25 to 1.0 eV too low, and Fe's mean surface energy matched measurement; other magnets' are untested."}, "notes": ["The slab was started in the crystal's magnetic order, and no other was tried at the face.", "The surface stress is rough: in our test on one face of a metal, it went from 0.8 to 1.9 N/m with the mesh and the thickness.", "The moments are sizes, for each element's outermost atoms, however deep those lie. Each is within a sphere whose radius is about 0.4 of its atom's shortest bond, so a change in that bond at the face changes the value by that alone.", "The cut leaves half of one plane on each side, and a face that ends in a whole plane can have very different values.", "The cut breaks 57.7 Fe–Fe (2.52 to 2.91 Å) and 19.2 Fe–Pt (2.52 to 2.91 Å) bonds per nm², for the two new faces together.", "The slab is bare and stoichiometric. A learned potential (PET-OMat) chose its cut and starting positions, from which r²SCAN relaxed it. A reconstruction may have been missed, and no other thickness was tried.", "The values leave out spin–orbit coupling.", "The remaining notes are on the crystal's structure and ground state.", "r²SCAN puts the magnetic metals Cr, Fe and Co too low in energy beside many of their compounds, so one that has been made can seem unstable, most of all where that element is among its competing phases.", "r²SCAN can give a metal moments that are too large, or that the real one lacks, and can choose the wrong order."], "values": {"surface_energy_J_per_m2": 2.6, "work_function_eV": 4.37, "tensile_surface_stress_averaged_over_directions_N_per_m": 1.8, "outer_atoms_move_out_from_slab_middle_A": {"Fe": -0.16}, "moment_within_spheres_of_topmost_atoms_μB": {"Fe": 3.02, "Pt": 0.48}, "their_moment_within_spheres_in_the_crystal_μB": {"Fe": 2.88, "Pt": 0.58}}, "structure": {"cell": {"a": 5.827}, "sites": [["Fe", "6b", 0, 0.5, 0.5], ["Fe", "8c", 0.25, 0.25, 0.25], ["Pt", "2a", 0, 0, 0]], "relaxed_in": "r²SCAN", "starting_structure": "a calculated one, made by putting other elements into a structure from the Materials Project or the Crystallography Open Database and relaxing it with the learned potential PET-OMat", "slab": {"atoms": 40, "thickness_A": 11.9, "surface_cell": {"a": 5.05, "b": 8.24, "gamma": 90.0}}}, "ground_state": {"method": "r²SCAN", "program": "dft", "energy_above_hull_meV_per_atom": 9, "magnetic_order": "ferromagnetic"}, "notes_on_the_results": {"notes": ["Another cut of this face gives 2.5 J/m², as the mean of its two sides.", "The remaining notes are on the crystal's structure and ground state.", "Another structure of this formula, one from our own calculations in space group Cmmm, lies 5 meV per atom below the crystal."]}, "run_times": {"this_property": ["The learned potential PET-OMat, first guess at the structure, which DFT may not use (8 atoms): 10 s on 4 vCPUs (AMD EPYC).", "The learned potential PET-OMat, screening and relaxations of candidate slabs, 3 runs (at most 96 atoms): from 27 s (1 face) to 90 s (7 faces) on 16 vCPUs, summing to 2.6 min.", "r²SCAN relaxation in a fixed cell (24 atoms, 64 k-points, spin-polarised, cell with vacuum, 4 steps): 7.5 min on 4 vCPUs (Intel Xeon Platinum 8488C).", "r²SCAN relaxation in a fixed cell, 3 runs (spin-polarised, cell with vacuum, 5 steps): from 65 s (32 atoms, 49 k-points) to 3.8 min (40 atoms, 40 k-points) on 16 vCPUs, summing to 7.8 min.", "r²SCAN single point, 2 runs (spin-polarised, cell with vacuum): 5 s (24 atoms, 121 k-points) and 9 s (40 atoms, 77 k-points) on one H100 GPU.", "r²SCAN single point, 3 runs (8 atoms, spin-polarised): from 93 s (2,156 k-points) to 2.7 min (1,936 k-points) on 4 vCPUs, summing to 6.1 min.", "r²SCAN single point, 2 runs (spin-polarised, cell with vacuum): 96 s (32 atoms, 100 k-points) and 5.5 min (40 atoms, 77 k-points) on 16 vCPUs (Intel Xeon).", "Together these used 5.6 vCPU-hours and 14 s of an H100.", "These runs were for 4 cuts of its faces together."]}}